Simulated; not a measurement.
{"formula": "La2Pt3Ge", "space_group": "Fmmm", "property": "relaxed structure and formation energy", "method": {"name": "r²SCAN", "program": "our DFT code", "known_error": "On alloys and other crystals with few anions or none in our tests, it missed measured formation enthalpies by 0.05 eV per atom and volumes by 1.5% on average. Its competing phases and elements may have used any of our builds. Put on one zero, their energies agreed within 0.13 meV per atom in nine of ten, but about one magnetic run in fifty ended in another state."}, "notes": ["A learned potential took the relaxation's first steps, and DFT finished it. No distortion of lower symmetry was looked for, except any that an order of spins or orbitals brings, so the crystal may be unstable against one.", "The values with spin–orbit coupling rest on a further run, with no atom moved. All the others leave it out. In our tests on six compounds, our DFT code and VASP differed by 0.01 eV per atom on average in the coupling's effect on the formation energy.", "The hull is built from a list of measured and predicted phases of these elements, in the same method. Most of those were relaxed by a learned potential and then loosely by DFT, which in a few left the potential's cell as it was.", "In our tests the cohesive energies of 22 transition metals missed by 0.4 eV per atom on average, and a compound carries its elements' errors in proportion.", "The states at the Fermi level are averaged over about 0.1 eV.", "A label such as La1 counts that element's sites, in the structure's order.", "The formation energy is relative to double hcp La, fcc Pt and diamond Ge."], "values": {"formation_energy_eV_per_atom": -1.154, "energy_above_hull_meV_per_atom": 33, "cohesive_energy_eV_per_atom": 5.95, "band_gap_eV": 0.0, "states_at_fermi_level_per_eV_per_atom": 0.36, "unenhanced_sommerfeld_coefficient_mJ_per_K2_per_mol_of_atoms": 0.84, "density_g_per_cm3": 11.32, "volume_Å3_per_atom": 22.88, "magnetic_order": "none", "formation_energy_with_spin_orbit_eV_per_atom": -1.127, "band_gap_with_spin_orbit_eV": 0.0, "states_at_fermi_level_with_spin_orbit_per_eV_per_atom": 0.37, "dimensions_of_bonding": 3, "is_polar": false, "nearest_neighbours_Å": {"Pt–Ge": 2.45, "La–Pt": 3.22}, "neighbours": {"La1": "8 Pt (4 at 3.22 and 4 at 3.24 Å) and 4 Ge at 3.26 Å", "La2": "10 Pt (4 at 3.26, 4 at 3.28 and 2 at 3.32 Å), 2 Ge at 3.29 Å and 1 La at 3.95 Å", "Pt1": "1 Ge at 2.47 Å, 2 Pt at 2.64 Å and 6 La (4 at 3.22 and 2 at 3.32 Å)", "Pt2": "1 Ge at 2.45 Å, 2 Pt at 2.64 Å and 6 La (2 at 3.24, 2 at 3.26 and 2 at 3.28 Å)", "Ge": "3 Pt (2 at 2.45 and 1 at 2.47 Å) and 6 La (4 at 3.26 and 2 at 3.29 Å)"}, "lowest_mixture_of_other_formulas": [{"formula": "LaPtGe", "space_group": "I4_1md", "share_of_atoms": 0.5, "formation_energy_eV_per_atom": -1.206, "structure_is_from": "the Materials Project"}, {"formula": "La7Pt16", "space_group": "I-42m", "share_of_atoms": 0.383, "formation_energy_eV_per_atom": -1.148, "structure_is_by_analogy": true}, {"formula": "La3Pt4", "space_group": "R-3", "share_of_atoms": 0.117, "formation_energy_eV_per_atom": -1.23, "structure_is_from": "the Materials Project"}], "energy_above_that_mixture_meV_per_atom": 33}, "structure": {"cell": {"a": 8.141, "b": 8.791, "c": 15.346}, "sites": [["La", "8f", 0.25, 0.25, 0.25], ["La", "8g", 0.2428, 0, 0], ["Pt", "8i", 0, 0, 0.1734], ["Pt", "16m", 0, 0.242, 0.4141], ["Ge", "8i", 0, 0, 0.3346]], "relaxed_in": "r²SCAN", "before_relaxation": {"source": "a calculated one from the Alexandria database", "space_group": "Fmmm", "cell": {"a": 8.078, "b": 8.871, "c": 15.447}, "sites": [["La", "8f", 0.25, 0.25, 0.25], ["La", "8g", 0.2425, 0, 0], ["Pt", "8i", 0, 0, 0.1731], ["Pt", "16m", 0, 0.2421, 0.4141], ["Ge", "8i", 0, 0, 0.3345]]}}, "notes_on_the_results": {"notes": ["Another structure of this formula, one from Alexandria in space group Pmm2, lies 4 meV per atom below the crystal, which counts as a tie, and has nearly the same volume.", "No lower state came from starting with parallel spins."]}, "run_times": {"relaxation_and_ground_state": ["The learned potential PET-MAD, first guess at the structure, which DFT may not use (12 atoms): 15 s on 4 vCPUs (AMD EPYC).", "Our DFT code, r²SCAN single point, 4 runs (12 atoms): from 18 s (128 k-points, light settings) to 38 s (128 k-points, spin-polarised, light settings) on 4 vCPUs (Intel Xeon), summing to 1.8 min.", "Our DFT code, r²SCAN single point (12 atoms, 360 k-points): 9 s on 16 vCPUs (AMD EPYC).", "Our DFT code, r²SCAN relaxation (12 atoms, 147 k-points, 6 steps): 14 s on 16 vCPUs (AMD EPYC).", "Our DFT code, r²SCAN single point with band energies (12 atoms, 189 k-points, bands at 160 k-points): 14 s on 16 vCPUs (AMD EPYC).", "Our DFT code, r²SCAN single point with density of states (12 atoms, 75 k-points, 600-point k-mesh for the density of states): 12 s on 16 vCPUs (AMD EPYC).", "Our DFT code, r²SCAN+SOC single point with density of states (12 atoms, 75 k-points, 600-point k-mesh for the density of states): 58 s on 16 vCPUs (AMD EPYC).", "Together these used 37 vCPU-minutes."]}}